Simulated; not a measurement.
{"formula": "CrBr2", "space_group": "C2/m", "property": "lattice thermal conductivity", "of": {"temperature_K": 300}, "method": {"name": "the phonons' Boltzmann equation with three-phonon, four-phonon and isotope scattering but none by spins, and wave-like tunnelling between branches, on forces from r²SCAN+U+rVV10", "program": "The DFT code, phono3py 4.13 and FourPhonon 1.3, with our own scripts for the force constants", "known_error": "In our test of r²SCAN+rVV10 near 300 K on 14 crystals of layers or chains, and none of molecules, it was typically a factor of 1.4 from the measured value, and mostly too high. None of those was a metal or a magnet, or held hydrogen."}, "notes": ["The conductivity is a mean over directions, for the perfect lattice as it is at 0 K, whether or not that survives to this temperature.", "The force constants were fitted to the forces in 76 randomly displaced supercells, with Born charges found by perturbation theory with PBEsol+U, on the crystal as relaxed in that, with a U of 2.8 eV on Cr.", "Across weak bonds the value is the least sure: in three layered crystals, other random supercells moved it by 11 to 24%, and the ratio of the best direction to the worst by up to 37%.", "The strongest bonds set the cubic forces' share, which says little of a loosely held atom.", "The carriers' medians are weighted by the heat that each mode carries, and that of the free path needn't be the product of the other two. These medians follow whichever modes still carry the heat, so more scattering can raise them.", "The carriers' speed along a direction is only its part that way, and the figures that name no direction are of the mean.", "Branches are counted from the lowest at each wavevector.", "The phonons' mesh has 6,006 wavevectors, and a listed mode's share of the heat is that of all its equivalent wavevectors together. The modes nearest Γ also stand for the longer waves that the mesh misses, so their shares, and those of the lowest frequencies, depend on the mesh. The four-phonon rates are sampled at random, so the lifetime and share of a mode that is scattered mostly that way can be far off.", "Tunnelling between branches is in the conductivity, and is left out of the shares of the heat and of the medians.", "The grains' walls are taken to scatter every phonon. The values by axis within one grain include tunnelling.", "The heat capacity and the diffusivity too are the vibrations' alone.", "Wavevectors q are in the reciprocal axes of the conventional cell.", "The remaining notes are on the crystal's structure and ground state.", "In our tests on five chlorides and bromides, the gap in r²SCAN with a U was up to 1.5 eV too narrow.", "r²SCAN+U+rVV10 can choose the wrong magnetic order, or give one to a crystal that really has none."], "caution": "The crystal's structure or ground state is in some doubt; see the notes after the results.", "structure": {"cell": {"a": 7.079, "b": 3.64, "c": 6.235, "beta": 94.61}, "sites": [["Cr", "2a", 0, 0, 0], ["Br", "4i", 0.3511, 0, 0.756]], "relaxed_in": "r²SCAN+U+rVV10 (U = 1 eV on Cr)", "starting_structure": "a calculated one from the Materials Project"}, "values": {"conductivity_W_per_m_K": 3.8, "conductivity_by_axis_W_per_m_K": {"a": 1.9, "b": 8.8, "c": 0.7}, "isotopically_pure_conductivity_W_per_m_K": 3.8, "conductivity_in_100_nm_grains_W_per_m_K": 2.9, "conductivity_by_axis_within_one_100_nm_grain_W_per_m_K": {"a": 1.5, "b": 6.8, "c": 0.52}, "frequency_below_which_heat_is_carried_in_100_nm_grains_cm-1": {"50%": 55, "90%": 109}, "percent_of_heat_by_the_lowest_three_branches_in_100_nm_grains": 80, "lattice_thermal_diffusivity_mm2_per_s": 2.6, "isochoric_heat_capacity_MJ_per_m3_K": 1.49, "heat_carriers": {"median_free_path_nm": 20, "median_speed_km_per_s": 2.0, "median_lifetime_ps": 9.0, "percent_of_heat_capacity_that_carries_half_the_heat": 3.9}, "heat_carriers_along_the_best_direction": {"median_speed_km_per_s": 2.2, "median_lifetime_ps": 8.7, "percent_of_heat_capacity_that_carries_half_the_heat": 2.9}, "heat_carriers_along_the_worst_direction": {"median_speed_km_per_s": 0.88, "median_lifetime_ps": 17, "percent_of_heat_capacity_that_carries_half_the_heat": 0.55}, "frequency_below_which_heat_is_carried_cm-1": {"50%": 49, "90%": 104}, "percent_of_heat_by_frequency_cm-1": {"0 to 20": 10, "20 to 40": 26, "40 to 60": 31, "60 to 80": 17, "80 to 100": 5, "100 to 120": 5, "120 to 140": 2, "over 140": 4}, "percent_of_heat_by_branch": {"1": 22, "2": 30, "3": 32, "4": 4, "5": 7, "6": 2, "7 to 9": 4}, "modes_that_carry_the_most_heat": [{"branch": 3, "at": "q = (0, 1/21, 0)", "equivalent_wavevectors": 2, "frequency_cm-1": 19, "speed_km_per_s": 4.4, "lifetime_ps": 100, "percent_of_heat": 1.9}, {"branch": 3, "at": "q = (0, 1/21, 1/13)", "equivalent_wavevectors": 4, "frequency_cm-1": 20, "speed_km_per_s": 4.1, "lifetime_ps": 58, "percent_of_heat": 1.6}, {"branch": 3, "at": "q = (1/11, 1/21, 0)", "equivalent_wavevectors": 4, "frequency_cm-1": 22, "speed_km_per_s": 4.0, "lifetime_ps": 50, "percent_of_heat": 1.2}, {"branch": 3, "at": "q = (1/11, 1/21, −1/13)", "equivalent_wavevectors": 4, "frequency_cm-1": 22, "speed_km_per_s": 3.9, "lifetime_ps": 55, "percent_of_heat": 1.2}, {"branch": 3, "at": "q = (1/11, 1/21, 1/13)", "equivalent_wavevectors": 4, "frequency_cm-1": 24, "speed_km_per_s": 3.7, "lifetime_ps": 36, "percent_of_heat": 0.7}, {"branch": 3, "at": "q = (0, 2/21, 1/13)", "equivalent_wavevectors": 4, "frequency_cm-1": 38, "speed_km_per_s": 4.1, "lifetime_ps": 29, "percent_of_heat": 0.6}, {"branch": 2, "at": "q = (1/11, 0, 0)", "equivalent_wavevectors": 2, "frequency_cm-1": 8, "speed_km_per_s": 1.9, "lifetime_ps": 180, "percent_of_heat": 0.6}, {"branch": 3, "at": "q = (1/11, 2/21, 0)", "equivalent_wavevectors": 4, "frequency_cm-1": 39, "speed_km_per_s": 4.0, "lifetime_ps": 25, "percent_of_heat": 0.5}], "heat_capacity_weighted_anharmonic_linewidth_percent_of_frequency": 3.8, "that_linewidth_without_four_phonon_scattering_percent": 1.2, "cubic_forces_at_classical_thermal_displacements_percent_of_harmonic": 21, "four_phonon_percent_of_heat_carrying_phonons_scattering": 25, "tunnelling_percent_of_conductivity": 2}, "ground_state": {"method": "r²SCAN+U+rVV10", "program": "dft", "energy_above_hull_meV_per_atom": 0, "magnetic_order": "antiferromagnetic"}, "notes_on_the_results": {"notes": ["The forces are those of the antiferromagnetic state that was calculated, at 0 K. Its spins or orbitals then have less symmetry than the crystal, so the fit averages the force constants over their domains, and misses the harmonic forces by 3.1%. Heat that the spins carry is left out, and so is their scattering of phonons. That scattering would lower the lattice's part, above all where the spins are disordered. In our test at 300 K, MnF₂, MnO and MnTe, and NiO and Fe₂O₃ with a U, came out at 0.7 to 1.4 times their measured conductivities, but Cr₂O₃ at 3.4 times.", "The conductivity would be 67% higher without four-phonon scattering, and 7% lower in the relaxation-time approximation. The rise without four-phonon scattering is more than those collisions' share suggests, partly since it rests on modes with little other scattering, which are sampled coarsely.", "Our own correction for the longest sound waves, which phono3py's mesh samples poorly, gives 4% of the conductivity.", "By the fitted force constants, the lowest optical mode at Γ is 73 cm⁻¹, moving the atoms mostly along a, with 100% of its kinetic energy on Br; and the lowest mode of the waves that double the cell, at q = (0, 0, 1/2), is 21 cm⁻¹, moving the atoms mostly along b, with 75% of its kinetic energy on Br and 25% on Cr. Under 40 cm⁻¹ the fit can be off by tens of cm⁻¹, and can hide a weak instability. A mode can be low because its atoms are heavy, so these shares needn't show which atom is held most loosely.", "A separate calculation of its harmonic spectrum, by frozen waves, found no imaginary mode at its own wavevectors.", "The remaining notes are on the crystal's structure and ground state.", "The lowest calculated mixture of competing phases rests on the fitted energy of Cr, with which that metal's compounds are usually off by 0.1 eV for each of its atoms, and seldom by over 0.3. Alloys and other metal-rich compounds of Cr are left out in r²SCAN+U+rVV10, and one of them might lower the mixture.", "In its magnetic order, a distortion strains the crystal by up to 0.2% and shifts atoms by up to 0.02 Å, which is averaged out in the structure that is given."]}, "run_times": {"this_property": ["Drawing of randomly displaced supercells: 1 s on 4 vCPUs (Intel Xeon).", "r²SCAN+U+rVV10 single point, 80 runs (spin-polarised): from 11 s (36 atoms, 2×2×2 k-mesh) to 73 s (60 atoms, 12 k-points) on 16 vCPUs, summing to 43 min.", "PBEsol+U single point, 4 runs (12 atoms, spin-polarised): from 7 s (18 k-points, light settings) to 13 s (40 k-points) on 4 vCPUs (AMD EPYC), summing to 37 s.", "PBEsol+U search for the lowest filling of the orbitals, 2 runs (12 atoms, 8 k-points, spin-polarised, light settings): 5 to 6 s each on 4 vCPUs (AMD EPYC).", "PBEsol+U relaxation, 2 runs (12 atoms, spin-polarised): 14 s (40 k-points, 8 steps) and 14 s (120 k-points, 2 steps) on 16 vCPUs (AMD EPYC).", "PBEsol+U single point with band energies, 4 runs (12 atoms, 120 k-points, spin-polarised): from 11 s (bands at 15 k-points) to 29 s (bands at 141 k-points) on 16 vCPUs (AMD EPYC), summing to 68 s.", "PBEsol+U DFPT permittivity and Born charges with their ground state (12 atoms, 48 k-points, further k-points of its own for the field's response, spin-polarised): 41 s on 16 vCPUs (AMD EPYC).", "phono3py and FourPhonon, phonon Boltzmann transport with three-phonon scattering and randomly sampled four-phonon processes, after a fit of force constants to given forces (3 atoms, 6,006 three-phonon q-points): 9.6 min on 16 vCPUs (AMD EPYC).", "Together these used 15 vCPU-hours."]}}